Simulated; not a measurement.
{"formula": "SrCrFeP2", "space_group": "I-4m2", "property": "magnetic ground state among collinear orders", "method": {"name": "r²SCAN", "program": "dft", "known_error": "On metals of V to Ni other than oxides and halides in our tests, it told rightly whether a magnet has a net moment or is an antiferromagnet in 82 of 96, made strong magnets' net moments 14% too large on average, and gave moments to 13 of 22 that have no magnetic order. Its competing phases and elements may have used any of our builds. Put on one zero, their energies agreed within 0.13 meV per atom in nine of ten, but about one magnetic run in fifty ended in another state."}, "notes": ["The moments are spins alone, and a site's is that within a sphere whose radius is about 0.4 of its atom's shortest bond.", "The polarisation is averaged over about 0.1 eV.", "r²SCAN puts the magnetic metals Cr, Fe and Co too low in energy beside many of their compounds, so one that has been made can seem unstable, most of all where that element is among its competing phases.", "r²SCAN can give a metal moments that are too large, or that the real one lacks, and can choose the wrong order."], "caution": "Some of these results are doubtful; see the notes after them.", "structure": {"cell": {"a": 3.888, "c": 12.352}, "sites": [["Sr", "2a", 0, 0, 0], ["Cr", "2c", 0, 0.5, 0.25], ["Fe", "2d", 0, 0.5, 0.75], ["P", "4e", 0, 0, 0.3584]], "relaxed_in": "r²SCAN", "starting_structure": "a calculated one from the Alexandria database"}, "values": {"magnetic_order": "ferrimagnetic", "kind_of_order_is_decided_in_this_method": true, "net_moment_μB_per_formula_unit": 0.0, "site_moments_μB": {"Cr": 2.7, "Fe": -2.82, "P": -0.09}, "spin_polarisation_at_fermi_level_percent": 100, "whole_band_gap_of_the_insulating_spin_eV": 0.69, "list_of_orders": [{"order": "the ground state's order (spins opposed in all of the Cr–Fe pairs at 2.75 Å and all at 6.18 Å)", "energy_meV_per_magnetic_atom": -174}, {"order": "spins opposed in all of the Cr–Fe pairs at 2.75 Å and none at 6.18 Å", "energy_meV_per_magnetic_atom": -126}, {"order": "parallel spins (1.8 μB on Fe)", "energy_meV_per_magnetic_atom": 0}, {"order": "spins opposed in none of the Cr–Fe pairs at 2.75 Å and all at 6.18 Å (1.8 μB on Fe)", "energy_meV_per_magnetic_atom": 2.3}]}, "ground_state": {"method": "r²SCAN", "program": "dft", "energy_above_hull_meV_per_atom": 13}, "notes_on_the_results": {"notes": ["By their coarse meshes of k-points, the list's energies can be several meV off.", "Spins are opposed in all of the Cr–Fe pairs at 2.75 Å and in none of the Cr–Cr pairs at 3.89 Å.", "This is the lowest state found from 22 collinear starts. The list's distances and energies, per Cr or Fe atom, are from rougher runs with fewer k-points, on one structure close to the final one. With the two compared states relaxed and with the full k-points, this state lies 97 meV per Cr or Fe atom below parallel spins. The list leaves out further states, from +25 up.", "It is a half-metal, with its gap in the spin of the negative moments."]}}